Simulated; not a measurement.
{"material": "amorphous Al₅₀Ba₂₄Si₁₈La₈ oxynitride with 22% N", "nominal_atomic_percent": {"Al": 21.51, "Ba": 10.33, "La": 3.44, "N": 12.53, "O": 44.44, "Si": 7.74}, "how_its_cells_were_made": "The learned potential PET-MAD-S 1.6 cooled 6 melts of about 99 atoms (starting temperature 3800 to 4200 K) at 84 to 91 K/ps, with its pressure corrected to DFT's, to 45% of their starting temperature, and then to 300 K in a few ps. VASP, in r²SCAN+rVV10 without spin, then relaxed each glass's atoms and volume at 0 K. Springs kept the hot anions from pairing. So fast a quench leaves more disorder than a real glass has, and the composition may really crystallise or unmix.", "cell": "Number 1 of 6. One cell's values scatter about the glass's.", "atoms_in_the_cell": {"Al": 21, "Ba": 10, "La": 3, "N": 12, "O": 44, "Si": 8}, "structure": {"method": "A learned potential's quench, last relaxed in r²SCAN+rVV10 by our DFT code.", "cubic_cell_side_angstrom": 11.203, "positions_angstrom": {"Al": [[0.77, 0.86, 4.53], [0.55, 3.73, 3.79], [0.56, 8.19, 9.25], [2.13, 8.22, 0.93], [1.33, 10.92, 10.56], [2.89, 2.25, 10.46], [5.05, 2.31, 7.48], [9.69, 8.38, 2.52], [7.54, 6.63, 1.47], [9.61, 4.31, 2.16], [9.67, 6.45, 7.84], [1.23, 6.96, 6.77], [10.35, 6.67, 0.07], [7.63, 1.06, 8.69], [5.43, 7.7, 4.0], [0.94, 6.99, 3.55], [3.33, 2.34, 4.91], [5.56, 0.6, 3.14], [4.95, 6.59, 1.55], [2.57, 8.76, 4.58], [1.09, 1.66, 1.54]], "Ba": [[9.08, 0.6, 2.16], [2.89, 10.58, 7.37], [8.77, 9.5, 10.19], [9.99, 2.75, 10.32], [4.92, 10.6, 10.67], [5.05, 5.66, 6.54], [10.11, 9.92, 6.34], [1.18, 3.58, 7.38], [6.57, 8.86, 7.21], [8.29, 2.46, 5.25]], "La": [[6.67, 3.12, 0.34], [1.73, 4.99, 0.95], [8.59, 6.12, 4.89]], "N": [[8.63, 2.51, 8.09], [10.32, 7.03, 9.49], [1.93, 8.54, 2.83], [7.03, 4.53, 9.49], [4.47, 5.89, 9.47], [1.4, 10.25, 4.81], [1.46, 2.55, 4.9], [3.97, 1.42, 3.5], [2.66, 2.44, 1.07], [6.23, 5.8, 0.48], [6.22, 7.77, 2.27], [2.46, 0.79, 9.54]], "O": [[10.26, 0.79, 4.71], [4.69, 6.06, 3.31], [10.47, 5.02, 0.69], [8.17, 10.71, 8.03], [8.71, 3.04, 1.38], [3.87, 3.65, 7.9], [0.62, 7.25, 0.89], [0.89, 8.49, 7.53], [1.16, 0.41, 2.76], [1.29, 5.29, 3.24], [9.05, 7.6, 0.99], [6.55, 4.46, 4.3], [3.95, 1.56, 6.36], [6.82, 7.39, 9.41], [7.84, 1.18, 10.47], [2.26, 4.0, 9.89], [2.66, 6.35, 7.64], [7.12, 10.07, 0.95], [1.69, 7.28, 5.13], [2.38, 9.85, 0.34], [4.15, 8.5, 8.49], [7.1, 1.18, 3.56], [6.37, 3.45, 7.04], [0.23, 3.05, 2.15], [8.27, 9.19, 3.17], [0.19, 9.81, 9.78], [4.0, 4.0, 4.78], [8.42, 5.6, 2.52], [5.21, 1.28, 1.32], [9.0, 7.7, 6.78], [10.78, 9.72, 2.34], [6.62, 7.29, 5.18], [10.43, 7.34, 3.7], [5.67, 10.06, 3.22], [4.77, 3.72, 2.22], [4.5, 3.12, 10.32], [5.82, 1.04, 8.43], [2.11, 7.53, 9.92], [8.48, 5.14, 7.27], [4.21, 8.48, 5.01], [3.34, 6.89, 1.02], [10.04, 4.17, 3.96], [11.13, 5.81, 6.92], [0.26, 0.88, 0.23]], "Si": [[4.01, 2.2, 2.03], [1.01, 9.98, 3.1], [5.09, 4.48, 3.68], [7.66, 3.89, 8.05], [6.25, 5.98, 9.97], [6.85, 9.34, 2.35], [3.85, 4.3, 9.39], [3.36, 7.16, 8.93]]}}, "density": {"method": "The volume that VASP's r²SCAN+rVV10 gave after the learned potential's quench.", "known_error": "It was 4% from the measured density (root mean square) in 45 oxide glasses and dense films.", "g_per_cm3": 4.08}, "thermal_conductivity": {"method": "Calculated by the harmonic theory of Allen and Feldman, in r²SCAN+rVV10 without spin, by our plane-wave PAW DFT code. That relaxed the cell's atoms again at its volume, to 0.003 eV/Å, and found its force constants by perturbation theory, at 500 eV and Γ. They were interpolated to 4×4×4 wavevectors, with the long-ranged forces of the Born charges. A mode's diffusivity sums its couplings to the others by the heat flux, and we gave that sum's delta function a Gaussian's standard deviation of 1.3 meV, which is four spacings of the lower half of the modes. The modes have Bose–Einstein statistics, and the structure is frozen at every temperature. Anharmonicity, the long free paths of sound waves, any electrons' heat and a film's interfaces are left out.", "known_error": "It usually reads low, and it failed its check on films. For about 55 bulk oxide glasses at room temperature, it gave a median 0.8 of the measured value, and 0.65 to 1.1 for eight in ten. About a quarter of those were measured as diffusivities, which we multiplied by our own heat capacities. For 19 oxide and nitride films the median was 0.8 too, but that range was 0.5 to 1.6, and it predicted the changes between one laboratory's films no better than assuming none. In–Zn and In–Ga–Zn oxides read 0.45 to 0.75, and no oxide of Hf or Zr could be checked. Other temperatures are nearly unchecked, and the cold values can be much lower still, as Si₃N₄'s was at 100 K.", "at_300_k_w_per_m_k": 0.712, "along_x_y_and_z_at_300_k_w_per_m_k": [0.713, 0.784, 0.64], "by_temperature_w_per_m_k": {"100 K": 0.343, "150 K": 0.483, "200 K": 0.585, "250 K": 0.658, "300 K": 0.712, "400 K": 0.783, "500 K": 0.824, "600 K": 0.849}}, "dielectric_response": {"method": "Perturbation theory in r²SCAN+rVV10 by our DFT code, on a shifted 2×2×2 mesh, with the ions' part from the harmonic modes at Γ. One soft mode can dominate that part in a cell.", "known_error": "These weren't themselves checked against measurements. In 356 oxide cells both constants were a median 2% above those of a method in VASP, whose static constant erred by about 25% against measured oxides. That one was 1.6 to 1.8 times too high for five of nine films with much La or Zr, and only 0.4 to 0.6 of the four highest measured constants, those of Nb₂O₅, SrTa₂O₆, LaLuO₃ and a bismuth borate.", "electronic_dielectric_constant": 3.28, "static_dielectric_constant": 12.0, "mean_born_charges_e": {"Al": 2.57, "Ba": 2.66, "La": 3.96, "N": -2.28, "O": -2.02, "Si": 2.98}}, "run_times": ["r²SCAN+rVV10 relaxation, perturbation theory with a field and Allen–Feldman sums in our DFT code (98 atoms): 454 s on 16 vCPUs (AMD EPYC)."]}